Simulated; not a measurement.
{"formula": "Cs3Al2Sb3", "space_group": "P2_1/m", "property": "point defect", "of": {"defect": "C on Sb's site", "site": ["Sb", "2e", 0.3171, 0.25, 0.4629]}, "method": {"name": "r²SCAN+rVV10 supercell at one k-point, searched from several starting structures in PBEsol, corrected for its size, and set against HSE06's band edges", "program": "VASP 6.6.1, with our DFT code for the band edges and the permittivity, and pydefect 0.10.1 for the correction", "known_error": "Twenty-four acceptors' levels were 0.26 eV from measured ones on average, and mostly too deep; formation energies were 0.5 eV off for Schottky and Frenkel pairs, nearly all in halides, and a like calculation of neutral oxygen vacancies was 0.8 eV off."}, "notes": ["Charges from +3 to −1 were calculated, in a supercell of 48 atoms whose images lie 10.7 Å apart. There, at one mean-value k-point, away from Γ, VASP relaxed 18 defect structures with PBEsol, and then, with r²SCAN+rVV10, the best at each charge that the defect held. A relaxation stops, often at its first step in the second functional, once it is predicted to gain under 4 meV more in the first or 8 meV in the second, and that gain is counted. One that runs out of steps may have up to 50 meV left. The size correction (after Kumagai and Oba) uses a static permittivity of 9.7 to 15.3 by axis. Of three sites it is on the one that is lowest at a charge of −1, by 1.48 and 1.51 eV in PBEsol. Its other charges were started only there, and on another site its levels may differ.", "The remaining notes are on the crystal's structure and ground state.", "Without spin–orbit coupling, a narrow gap in r²SCAN+rVV10 of a compound of Sb, Te, Hg or Tl can be too wide as well as too narrow."], "caution": "Some of these results are doubtful; see the notes after them.", "structure": {"cell": {"a": 8.562, "b": 6.374, "c": 11.609, "beta": 109.52}, "sites": [["Cs", "2e", 0.0352, 0.25, 0.1455], ["Cs", "2e", 0.3499, 0.25, 0.9416], ["Cs", "2e", 0.9632, 0.25, 0.5973], ["Al", "4f", 0.4886, 0.4992, 0.3476], ["Sb", "2e", 0.3171, 0.25, 0.4629], ["Sb", "2e", 0.6812, 0.25, 0.2682], ["Sb", "2e", 0.718, 0.25, 0.8219]], "relaxed_in": "r²SCAN+rVV10", "starting_structure": "a guess, made by putting other elements into another crystal's structure, and relaxing or resizing it with learned potentials"}, "values": {"host_band_gap_eV": 1.26, "stable_charges": [1, -1], "further_charges_may_be_stable": true, "transition_levels": [{"charges": "+1/-1", "above_valence_band_eV": 0.45, "below_conduction_band_eV": 0.81}], "formation_energy_with_fermi_level_at_valence_band_top_eV": {"+3": 2.0, "+2": 1.6, "+1": 1.42, "-1": 2.33}, "formation_energy_with_fermi_level_in_mid_gap_eV": 1.7, "growth_for_these_energies": {"favours_the_defect": "most", "chemical_potentials_from_elements_at_0_K_eV": {"C": 0.0, "Sb": -0.55}, "in_equilibrium_with": ["elemental C", "solid Al₄C₃ from the Materials Project", "solid Cs₆AlSb₃"]}}, "ground_state": {"method": "r²SCAN+rVV10", "program": "our DFT code", "energy_above_hull_meV_per_atom": 0, "magnetic_order": "none"}, "notes_on_the_results": {"notes": ["Aligned by the mean electrostatic potential, HSE06's valence-band top lies 0.21 eV below r²SCAN+rVV10's, and its conduction-band bottom 0.07 eV above r²SCAN+rVV10's, whose gap is 0.98 eV with the supercell's settings. These values leave out spin–orbit coupling, which narrows the ground state's gap by 0.02 eV. Unless it is said below, a deep level stays put while those edges move, so its depth changes by that edge's shift.", "The level (+1/−1) takes more than one electron at once, but there the charge 0 lies 0.10 eV higher with its hole self-trapped (and its self-interaction taken out), so near that a negative U isn't shown.", "At a charge of −1, it has 4 Al at 2.02 Å, where Sb had 4 Al at 2.78 Å and 2 Cs at 3.67 to 3.84 Å (of which 2 Cs are now 4.14 to 4.55 Å away), and lies 1.0 Å off the site. At a charge of +1, it has 4 Al at 1.95 to 2.04 Å and 1 Cs at 3.80 Å, where Sb had 4 Al at 2.78 Å and 2 Cs at 3.67 to 3.84 Å (of which 1 Cs is now 4.66 Å away), and lies 1.0 Å off the site, and 2 Al atoms have moved 0.7 to 0.9 Å towards the defect's site, and two Sb have formed a bond of 3.01 Å.", "At a charge of +3 it or the atoms near it can rearrange, but the best such structure that was found misses being stable by 0.58 eV where it comes nearest: it has 4 Al at 1.95 to 2.02 Å and 1 Cs at 3.47 Å, where Sb had 4 Al at 2.78 Å and 2 Cs at 3.67 to 3.84 Å (of which 1 Cs is now 5.12 Å away), and lies 1.2 Å off the site, and 2 Al atoms have moved 1.1 to 1.2 Å towards the defect's site, and two Sb have formed a bond of 3.05 Å.", "The following capture's numbers are only for information, and aren't settled, since one of its two states is never stable. At a charge of 0 the defect can capture an electron from the conduction-band bottom, which frees 0.90 eV. The atoms then move, by 4.3 amu^½ Å in mass-weighted distance, and give 0.26 eV to phonons, so the emission peaks at 0.64 eV. Of that relaxation, 0.09 eV is the correction for the cell's size, mostly for the ions' polarisation beyond it. The motion and its forces are only those within the cell. By the forces that set off that motion, the phonons' mean energy is 39 meV, and so the Huang–Rhys factor is 6.7. That makes the band 0.24 eV wide at half its height in the cold, and 0.30 eV at 300 K. The two states' parabolas cross 0.39 eV up, which is the classical barrier to capture without light. Any error in HSE06's gap passes into these energies. This capture is at the level (0/−1), 0.35 eV above the valence-band top and 0.90 eV below the conduction-band bottom. That isn't among the levels above, since the state at a charge of 0 misses being stable by 0.10 eV where it comes nearest. In that state the hole traps itself. 32% of its orbital is on one C, with 29% in all on three Sb, up to 4.4 Å away. The C's 4 bonds to Al, of 2.02 Å, lengthen by 0.05 Å. Farther out, two Cs at 4.10 to 4.65 Å move most, by 0.15 Å outwards.", "With the Fermi level at the valence-band top, the formation energy is 1.97 eV at a charge of 0. By these runs that charge is never stable.", "At a charge of +2, where it isn't stable, the last carriers may be the band's own, which only so small a cell holds near the defect. Only the nearest neighbours are listed, so longer bonds may be left out."]}, "run_times": {"this_property": ["Our DFT code, r²SCAN single point (16 atoms, 18 k-points): 5 s on 4 vCPUs (AMD EPYC).", "Our DFT code, r²SCAN single point (16 atoms, 72 k-points): 6 s on 16 vCPUs (AMD EPYC).", "Our DFT code, r²SCAN single point with band energies, 2 runs (16 atoms, 18 k-points): 6 s (bands at 27 k-points) and 8 s (bands at 56 k-points) on 16 vCPUs (AMD EPYC).", "Our DFT code, r²SCAN single point with band energies (16 atoms, 36 k-points, bands at 4 k-points): 10 s on 4 vCPUs (AMD EPYC).", "Our DFT code, HSE06 single point with band energies (16 atoms, 24 k-points, bands at 4 k-points): 1.8 min on 32 vCPUs (AMD EPYC).", "Our DFT code, r²SCAN DFPT Γ-point phonons, permittivity and Born charges with their ground state (16 atoms, 36 k-points, further k-points of its own for the field's response): 71 s on 16 vCPUs (AMD EPYC).", "pydefect, finite-size charge corrections, 23 runs: 1 to 4 s each on 4 vCPUs (AMD EPYC), summing to 57 s.", "Its runs, timed or not, include those on the perfect crystal, and any on an element, but not those behind its hull of competing phases."]}}